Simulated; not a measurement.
{"formula": "PbHS", "space_group": "P2_1/c", "property": "effective masses", "method": {"name": "r²SCAN+rVV10 without spin–orbit coupling or phonons, as the bare bands' conductivity masses, averaged over each edge's carriers at 300 K", "program": "The DFT code and BoltzTraP2 26.3.1", "known_error": "Without spin–orbit coupling, masses in compounds of Tl, Pb, Bi, Po or At can be far off, and in our tests on two lead chalcogenides were about four times the measured ones or more."}, "notes": ["The layers lie in the bc plane.", "A carrier's mass is the harmonic mean over directions.", "The distance to the next band is the least at one k-point, among the states within 0.1 eV of the edge.", "Spin–orbit coupling on its heavy atoms can change the masses markedly.", "Coordinates of k are in the reciprocal axes of the conventional cell.", "The remaining notes are on the crystal's structure and ground state.", "The gap in r²SCAN+rVV10 is typically 20 to 30% too narrow, by our tests.", "With spin–orbit coupling a gap in r²SCAN+rVV10 is usually too narrow, so it needn't be nearer the real one than the gap without."], "structure": {"cell": {"a": 8.437, "b": 4.171, "c": 8.358, "beta": 104.63}, "sites": [["Pb", "4e", 0.1813, 0.2508, 0.1711], ["H", "4e", 0.4611, 0.5484, 0.9907], ["S", "4e", 0.1442, 0.7489, 0.4118]], "relaxed_in": "r²SCAN+rVV10", "starting_structure": "a calculated one from the Alexandria database"}, "values": {"electron_mass_mₑ": 0.29, "electron_masses_by_direction_mₑ": {"along c": 0.18, "along b": 0.21, "normal to the bc plane": 8.3}, "electron_mass_within_layers_mₑ": 0.2, "electron_density_of_states_mass_mₑ": 1.1, "effective_density_of_conduction_states_at_300_K_per_cm3": 2.8e+19, "conduction_bottom_at": "near k = (0.43, 0.41, −0.01)", "distance_to_the_next_conduction_band_eV": 0.31, "hole_mass_mₑ": 0.32, "hole_masses_by_direction_mₑ": {"along b": 0.2, "along c": 0.23, "normal to the bc plane": 19}, "hole_mass_within_layers_mₑ": 0.21, "hole_density_of_states_mass_mₑ": 1.5, "effective_density_of_valence_states_at_300_K_per_cm3": 4.8e+19, "valence_top_at": "near k = (0.31, 0, −0.19)", "distance_to_the_next_valence_band_eV": 0.08}, "ground_state": {"method": "r²SCAN+rVV10", "program": "dft", "energy_above_hull_meV_per_atom": 63, "magnetic_order": "none"}, "run_times": {"this_property": ["r²SCAN+rVV10 single point with band energies, 6 runs (12 atoms, 36 k-points): from 6 s (bands at 59 k-points) to 16 s (bands at 320 k-points) on 16 vCPUs (Intel Xeon), summing to 67 s.", "r²SCAN+rVV10 single point with band energies (12 atoms, 36 k-points, bands at 2 k-points): 7 s on 4 vCPUs (Intel Xeon).", "BoltzTraP2, band interpolation and Boltzmann transport (12 atoms, 7 bands, 778 irreducible k-points): 26 s on 4 vCPUs (Intel Xeon).", "Together these used 20 vCPU-minutes."]}}